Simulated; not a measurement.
{"formula": "Ta6VFe5", "space_group": "Cmmm", "property": "magnetic ground state among collinear orders", "method": {"name": "r²SCAN", "program": "dft", "known_error": "On metals of V to Ni other than oxides and halides in our tests, it told rightly whether a magnet has a net moment or is an antiferromagnet in 82 of 96, made strong magnets' net moments 14% too large on average, and gave moments to 13 of 22 that have no magnetic order. Its competing phases and elements may have used any of our builds. Put on one zero, their energies agreed within 0.13 meV per atom in nine of ten, but about one magnetic run in fifty ended in another state."}, "notes": ["The moments are spins alone, and a site's is that within a sphere whose radius is about 0.4 of its atom's shortest bond.", "A label such as Ta1 counts that element's sites, in the structure's order.", "The values with spin–orbit coupling rest on a further run, with no atom moved and the spins started along c. All the others leave it out.", "The polarisation is averaged over about 0.1 eV.", "Moments that are too large can reverse the polarisation's sign, as they do in iron.", "r²SCAN puts the magnetic metals Cr, Fe and Co too low in energy beside many of their compounds, so one that has been made can seem unstable, most of all where that element is among its competing phases.", "In our tests r²SCAN made most magnetic metals' net moments too large, a few by over half. A weak moment can be several times too large, and even a large one may not be real."], "caution": "Some of these results are doubtful; see the notes after them.", "structure": {"cell": {"a": 4.362, "b": 13.055, "c": 6.137}, "sites": [["Ta", "4k", 0, 0, 0.2528], ["Ta", "8n", 0, 0.3321, 0.2515], ["V", "2b", 0.5, 0, 0], ["Fe", "2c", 0.5, 0, 0.5], ["Fe", "4i", 0, 0.1662, 0], ["Fe", "4j", 0, 0.1681, 0.5]], "relaxed_in": "r²SCAN", "starting_structure": "a calculated one from the Alexandria database"}, "values": {"magnetic_order": "ferromagnetic", "kind_of_order_is_decided_in_this_method": false, "net_moment_μB_per_formula_unit": 5.07, "magnetisation_T": 0.34, "site_moments_μB": {"Ta1": -0.28, "Ta2": -0.32, "V": 0.45, "Fe1": 1.66, "Fe2": 1.71, "Fe3": 1.58}, "spin_polarisation_at_fermi_level_percent": 17, "with_spin_orbit": {"sizes_of_spin_moments_μB": {"Ta": 0.3, "V": 0.5, "Fe": {"from": 1.58, "to": 1.7}}, "net_spin_moment_μB_per_formula_unit": 5.23}, "without_it_on_the_same_k_points": {"sizes_of_spin_moments_μB": {"Ta": 0.3, "V": 0.49, "Fe": {"from": 1.58, "to": 1.69}}, "net_spin_moment_μB_per_formula_unit": 5.13}, "list_of_orders": [{"order": "parallel spins", "energy_meV_per_magnetic_atom": 0}, {"order": "spins opposed in none of the Fe3–Fe3 pairs at 3.05 Å, all of the Fe1–V pairs at 3.07 Å, all of the Fe2–Fe3 pairs at 3.07 Å and none of the Fe1–Fe3 pairs at 4.33 Å (0.7 μB on V)", "energy_meV_per_magnetic_atom": 3.7}, {"order": "spins opposed in half of the Fe3–Fe3 pairs at 3.05 Å, none of the Fe1–V pairs at 3.07 Å, none of the Fe2–Fe3 pairs at 3.07 Å and all of the Fe1–Fe3 pairs at 4.33 Å (0.6 μB on V)", "energy_meV_per_magnetic_atom": 7.9}, {"order": "spins opposed in all of the Fe3–Fe3 pairs at 3.05 Å, none of the Fe1–V pairs at 3.07 Å, none of the Fe2–Fe3 pairs at 3.07 Å and all of the Fe1–Fe3 pairs at 4.33 Å", "energy_meV_per_magnetic_atom": 34}]}, "ground_state": {"method": "r²SCAN", "program": "dft", "energy_above_hull_meV_per_atom": 74}, "notes_on_the_results": {"notes": ["By their coarse meshes of k-points, the list's energies can be several meV off.", "The magnetic order is undecided, since the lowest states are too close to rank with confidence. One of them has a net moment of 0.2 μB per formula unit, and the values are for another. The opposed moments on Ta are too small to count in the order's name, and over 0.5 μB they would make it ferrimagnetic.", "This is the lowest state found from 38 collinear starts. The list's distances and energies, per Fe, are from rougher runs with fewer k-points, on the structure relaxed from parallel spins. With the two compared states relaxed and with the full k-points, the best other state lies 2.1 meV per Fe higher. The list leaves out further states, from +23 up."]}}